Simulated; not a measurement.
{"formula": "Ag4TiSe4", "space_group": "I-42m", "property": "phonon spectrum", "method": {"name": "harmonic phonons by finite displacements in r²SCAN+rVV10", "program": "Our DFT code for the forces and phonopy 4.13 for the interpolation, with our own scripts for the force constants and sums", "known_error": "In our tests of r²SCAN, 11 of 136 crystals with a measured structure had an imaginary mode, and in 7 crystals whose lowest mode was at 20i to 73i cm⁻¹, VASP's lay within 9 cm⁻¹ of it."}, "notes": ["The force constants are from frozen waves at 4 distinct wavevectors, on a superlattice that is at least 12 Å across.", "The LO–TO splitting is from Born charges and ε∞ found by perturbation theory in our DFT code with r²SCAN.", "The optical frequencies at Γ are without the shift of the longitudinal modes.", "The zone's boundary is listed only where a wave doubles the cell.", "The dispersion's lines are in the reciprocal axes of the conventional cell, and run from Γ up to the wave that doubles the primitive cell. A point with * is interpolated, which is least sure for the lowest branches, and can make a real mode imaginary. At ζ = 0 the longitudinal modes have their shift for that direction.", "A negative frequency is an imaginary one.", "Wavevectors q are in the reciprocal axes of the conventional cell.", "The remaining notes are on the crystal's structure and ground state.", "r²SCAN+rVV10 puts Cu's and Ag's filled d levels too high, so such a compound's gap is typically 0.6 to 1.1 eV too narrow, and can close."], "caution": "Some of these results are doubtful; see the notes after them.", "structure": {"cell": {"a": 6.206, "c": 11.346}, "sites": [["Ag", "4c", 0, 0.5, 0], ["Ag", "4e", 0, 0, 0.2792], ["Ti", "2a", 0, 0, 0], ["Se", "8i", 0.226, 0.226, 0.1256]], "relaxed_in": "r²SCAN+rVV10", "starting_structure": "a calculated one, made by putting other elements into a structure from the Materials Project or the Crystallography Open Database and relaxing it with the learned potential PET-OMat"}, "values": {"has_imaginary_modes": true, "most_imaginary_frequency_cm-1": -22, "most_imaginary_at": "q = (1/2, 1/2, 0)", "highest_frequency_cm-1": 317, "optical_frequencies_at_gamma_cm-1": [-17, -17, 26, 48, 73, 73, 88, 96, 96, 114, 137, 137, 154, 154, 156, 158, 167, 168, 177, 177, 229, 300, 304, 304], "highest_longitudinal_frequency_at_gamma_cm-1": 315, "frequencies_at_zone_boundary_cm-1": {"q = (1/2, 1/2, 0)": [-22, -11, 16, 35, 41, 49, 53, 65, 83, 84, 87, 104, 125, 140, 146, 146, 148, 153, 165, 168, 173, 174, 174, 228, 311, 311, 317], "q = (1/2, 0, 1/2)": [-8, 14, 19, 28, 37, 57, 58, 69, 79, 90, 94, 96, 129, 132, 138, 147, 149, 156, 160, 163, 172, 174, 178, 231, 303, 310, 314], "q = (0, 0, 1)": [8, 8, 17, 21, 21, 30, 74, 74, 77, 78, 97, 97, 129, 144, 144, 151, 151, 152, 160, 161, 171, 176, 176, 224, 308, 308, 312]}, "dispersion_cm-1": {"(ζ, 0, 0)": {"ζ = 0": [-17, -16, 0, 0, 0, 26, 48, 73, 73, 88, 96, 96, 114, 137, 141, 154, 155, 156, 158, 167, 168, 177, 177, 229, 300, 304, 315], "ζ = 1/6*": [-17, -12, 10, 19, 26, 31, 48, 71, 74, 88, 95, 96, 116, 137, 138, 152, 155, 155, 160, 167, 170, 175, 177, 230, 300, 305, 315], "ζ = 1/2*": [-14, 16, 19, 28, 44, 47, 61, 69, 79, 90, 95, 95, 131, 132, 135, 147, 152, 154, 159, 164, 173, 174, 177, 231, 303, 310, 314], "ζ = 1": [8, 8, 17, 21, 21, 30, 74, 74, 77, 78, 97, 97, 129, 144, 144, 151, 151, 152, 160, 161, 171, 176, 176, 224, 308, 308, 312]}, "(ζ, ζ, 0)": {"ζ = 0": [-17, -16, 0, 0, 0, 26, 48, 73, 73, 88, 96, 96, 114, 137, 141, 154, 155, 156, 158, 167, 168, 177, 177, 229, 300, 304, 315], "ζ = 1/4*": [-15, -5, 20, 23, 30, 49, 58, 70, 72, 89, 90, 99, 127, 134, 137, 148, 152, 154, 164, 165, 172, 173, 177, 231, 303, 310, 313], "ζ = 1/2": [-22, -11, 16, 35, 41, 49, 53, 65, 83, 84, 87, 104, 125, 140, 146, 146, 148, 153, 165, 168, 173, 174, 174, 228, 311, 311, 317]}, "(0, 0, ζ)": {"ζ = 0": [-17, -17, 0, 0, 0, 26, 48, 73, 73, 89, 96, 96, 120, 137, 137, 154, 154, 156, 158, 167, 169, 177, 177, 229, 304, 304, 311], "ζ = 1/2*": [-13, -13, 17, 17, 22, 30, 56, 73, 73, 88, 96, 96, 124, 140, 140, 153, 153, 153, 160, 164, 170, 176, 176, 227, 306, 306, 312], "ζ = 1": [8, 8, 17, 21, 21, 30, 74, 74, 77, 78, 97, 97, 129, 144, 144, 151, 151, 152, 160, 161, 171, 176, 176, 224, 308, 308, 312]}}, "density_of_states": {"bin_width_cm-1": 20, "percent_of_modes": [7, 7, 7, 8, 10, 2, 8, 14, 18, 0, 0, 4, 0, 0, 0, 11], "percent_imaginary": 4.4}, "mean_frequency_cm-1": null, "zero_point_energy_meV_per_atom": null, "vibrational_entropy_J_per_K_mol_atoms": null, "isochoric_heat_capacity_J_per_K_mol_atoms": null}, "ground_state": {"method": "r²SCAN+rVV10", "program": "our DFT code", "energy_above_hull_meV_per_atom": 61, "magnetic_order": "none"}, "notes_on_the_results": {"notes": ["There are imaginary modes at 3 of the 4 wavevectors that were calculated. The lowest calculated mode is 22i cm⁻¹ at q = (1/2, 1/2, 0). It has 67% of its kinetic energy on Ag and 33% on Se, and moves the atoms mostly perpendicular to c. Ag moves furthest. So the crystal would probably distort at 0 K, unless zero-point motion prevents it. Heat can make such a structure stable, which harmonic phonons can't show.", "The sums over the modes don't count as values, since they need every mode to be real. With every imaginary mode, which is 4.4% of all, taken as a real one of the same size, the sums over the zone give a mean frequency of 129 cm⁻¹, a zero-point energy of 24.1 meV per atom, and at 298 K an entropy of 45.6 and a heat capacity of 23.8 J/(K·mol of atoms). The lowest gap in the spectrum runs from 105 to 114 cm⁻¹."]}, "run_times": {"this_property": ["Our DFT code, r²SCAN+rVV10 single point (9 atoms, 128 k-points): 21 s on 4 vCPUs (AMD EPYC).", "Our DFT code, r²SCAN+rVV10 single point, 39 runs: from 10 s (9 atoms, 128 k-points) to 35 s (18 atoms, 64 k-points) on 16 vCPUs (AMD EPYC), summing to 15 min.", "Our DFT code, r²SCAN DFPT permittivity and Born charges with their ground state (9 atoms, 75 k-points, further k-points of its own for the field's response): 17 s on 16 vCPUs (AMD EPYC).", "phonopy, phonon spectrum and thermal properties from given force constants (9 atoms): 2 s on 4 vCPUs (Intel Xeon).", "phonopy, phonon density of states from given force constants (9 atoms): 2 s on 4 vCPUs (Intel Xeon).", "phonopy, phonon dispersion from given force constants (9 atoms): 1 s on 4 vCPUs (Intel Xeon).", "Together these used 4.1 vCPU-hours."]}}